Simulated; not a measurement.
{"formula": "BaMg4Si3", "space_group": "P4/mmm", "property": "surface energy and work function", "of": {"face": "(0 0 1)", "termination": "half a plane of Ba, with Si at 1.22 Å beneath it as cut"}, "method": {"name": "r²SCAN on a slab", "program": "dft", "known_error": "In our r²SCAN tests, work functions were 0.2 eV too low on average and up to 0.7 (37 faces of 16 crystals), and five elements' mean surface energies within 21% of measurement; compounds' are untested."}, "notes": ["The surface stress is rough: in our test on one face of a metal, it went from 0.8 to 1.9 N/m with the mesh and the thickness.", "The cut leaves half of one plane on each side, and a face that ends in a whole plane can have very different values.", "The cut breaks 18.8 Ba–Mg (3.57 Å), 18.8 Ba–Si (3.48 Å) and 4.7 Si–Si (2.45 Å) bonds per nm², for the two new faces together.", "The slab is bare and stoichiometric. A learned potential (PET-OMat) chose its cut and starting positions, from which r²SCAN relaxed it. A reconstruction may have been missed, and no other thickness was tried."], "structure": {"cell": {"a": 4.608, "c": 8.595}, "sites": [["Ba", "1a", 0, 0, 0], ["Mg", "4i", 0, 0.5, 0.3175], ["Si", "1b", 0, 0, 0.5], ["Si", "2h", 0.5, 0.5, 0.1425]], "relaxed_in": "r²SCAN", "starting_structure": "a measured one from the Crystallography Open Database", "slab": {"atoms": 32, "thickness_A": 17.2, "surface_cell": {"a": 4.61, "b": 9.22, "gamma": 90.0}}}, "values": {"surface_energy_J_per_m2": 1.09, "work_function_eV": 2.78, "tensile_surface_stress_averaged_over_directions_N_per_m": 1.1, "outer_atoms_move_out_from_slab_middle_A": {"Ba": 0.02}}, "ground_state": {"method": "r²SCAN", "program": "dft", "energy_above_hull_meV_per_atom": 0, "magnetic_order": "none"}, "run_times": {"this_property": ["The learned potential PET-OMat, first guess at the structure, which DFT may not use (8 atoms): 8 s on 4 vCPUs (Intel Xeon).", "The learned potential PET-OMat, screening and relaxations of candidate slabs, 3 runs (at most 112 atoms): from 34 s (1 face) to 3.6 min (12 faces) on 16 vCPUs (AMD EPYC), summing to 4.9 min.", "r²SCAN relaxation in a fixed cell (32 atoms, 24 k-points, cell with vacuum, 5 steps): 96 s on 4 vCPUs (Intel Xeon 6975P-C).", "r²SCAN relaxation in a fixed cell, 2 runs (cell with vacuum, 5 steps): 26 s (24 atoms, 40 k-points) and 32 s (32 atoms, 32 k-points) on 16 vCPUs (AMD EPYC).", "r²SCAN single point, 3 runs: from 23 s (8 atoms, 1,260 k-points) to 2.7 min (32 atoms, 60 k-points, cell with vacuum) on 4 vCPUs, summing to 3.6 min.", "r²SCAN single point, 3 runs: from 17 s (16 atoms, 576 k-points) to 35 s (32 atoms, 72 k-points, cell with vacuum) on 16 vCPUs (AMD EPYC), summing to 82 s.", "Together these used 2.3 vCPU-hours.", "These runs were for 3 cuts of its faces together."]}}